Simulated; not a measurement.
{"material": "amorphous SiO₂/largely crystalline HfO₂ with an oxide layer of Zr", "family": "dipole layers between amorphous silica and largely crystalline hafnia", "design": {"dopant": "Zr", "codopant": null, "share": 50}, "added_cations_1e14_per_cm2": {"Zr": 7.26}, "method": "Learned potentials made this structure. NEP89 quenched the two films, and PET-MAD relaxed them, and then, with every mass set to 25 u, melted the middle of the stack at 5000 K, held it at 3200 K for 4.5 ps, cooled it to 1400 K in 9 ps and then to 100 K, and relaxed it. r²SCAN at 500 eV (PAW, Γ point, dipole correction) then relaxed it for up to 12 steps, towards 0.12 eV/Å. Atoms tagged 0 stayed where the potentials put them, and those tagged 2 moved as one body. The undoped stacks' and crystalline oxides' values were calculated beforehand in the DFT code, with the same PAW files. A threshold shift is the vacuum step of a blank, which is the same stack with a layer of HfO₂, less this stack's.", "check_against_measurements": "This method missed its check: for six elements, differences between mean shifts were 0.32 V off, where 0.25 was allowed and predicting no change gives 0.44. That supports a large change's direction, and not its size. The other quantities are unchecked. No measured shift was compared for Zr.", "limits": "There is no silicon channel, gate metal or fixed charge, and the layer was put at the interface by hand. The potentials have no explicit long-range electrostatics. PET-MAD's energies favour large dipoles more than r²SCAN's do, so it probably exaggerates differences between layers. The slab's free faces can set its gap. The melt's height is fixed by an assumed volume for each oxide, which the added thickness mostly repeats.", "note": "This is one small glass. Its step scatters from glass to glass by 0.6 to 1.2 V, depending on the layer, so only the mean of many is a prediction. A state's shares are as the DFT code divides it among the atoms, and another division would give other shares.", "zero_of_the_shifts": "The blank only adds HfO₂ to HfO₂, which should shift nothing, yet its vacuum step lies 0.26 ± 0.05 V from that of the stack with no layer, for an unknown cause. So the zero of these shifts is unsure by about that much, and those from the blank were mostly more negative than the measured ones. This layer's mean shift is negative from the blank and positive from the stack with no layer, so the calculation doesn't show which way it moves a threshold.", "threshold_shift_of_all_cells_V": {"mean": -0.075, "standard_error": 0.065, "cells": 125, "mean_from_the_stack_with_no_layer": 0.199}, "r2SCAN": {"vacuum_step_hafnia_less_silica_eV": -1.042, "slab_gap_eV": 4.32, "highest_filled_state_shares": {"O": 0.94, "Si": 0.0, "Hf": 0.03, "Zr": 0.03}, "lowest_empty_state_shares": {"O": 0.34, "Si": 0.01, "Hf": 0.08, "Zr": 0.58}, "threshold_shift_V": -0.254, "largest_force_left_eV_per_angstrom": 0.109, "dopants": {"Zr": {"effective_coordination_number": 4.89, "oxygen_bond_angstrom": 2.057, "share_of_its_oxygens_on_Si": 0.29, "share_of_its_oxygens_on_Hf": 0.57}}, "Si_O_Si_bridges": 44, "oxygens_on_one_Si": 8, "O_O_bonds": 0}, "structure_from_the_learned_potentials": {"cell_angstrom": [10.5, 10.5, 29.0], "elements": "O O Si O O O O Si O O O Si O O O Si O Si Si O O O O O O O Si O Si Si O O O Si O O Si O Si O Si O O O O Si O O Si O Si O O O O Si O O Si O O Si Si O O Si Si O Si Si O O O O Hf O O O O O O O O O Hf Hf O Hf Hf O O Hf O Hf O O O Hf O Hf Hf O O O O O O Hf Hf O O O Hf Hf O O Hf O Hf O O Hf O O O Hf O O O O Hf Hf O Hf O O O Hf O O O O Hf Hf O Zr O O O O O O O Zr Zr Zr O O O O O O Zr O Zr O Zr Zr", "tags": "100010011000011001001011001001101010111110011001111100111000010011110011221211122212221211122112112121212221221112121211222212211112221121112121111111111111111111111111", "positions_angstrom": [[6.397, 9.09, 9.843], [10.329, 9.98, 5.384], [3.38, 1.358, 6.087], [6.757, 5.049, 8.281], [0.664, 9.132, 9.854], [6.169, 8.656, 5.584], [4.841, 9.188, 7.766], [3.642, 9.102, 11.663], [6.701, 6.38, 12.324], [3.032, 5.545, 5.159], [8.821, 7.913, 5.46], [7.364, 7.682, 6.127], [7.902, 3.769, 6.312], [8.187, 7.38, 10.252], [3.53, 1.836, 10.388], [0.332, 0.782, 6.202], [10.494, 8.426, 7.492], [4.337, 2.035, 9.017], [10.331, 9.633, 8.582], [9.469, 2.91, 8.308], [9.344, 4.393, 10.745], [4.723, 3.605, 8.908], [5.132, 5.814, 10.325], [5.517, 0.906, 9.136], [10.488, 4.592, 6.604], [1.016, 7.548, 5.193], [10.219, 3.572, 9.643], [3.54, 8.05, 5.821], [9.413, 3.357, 6.748], [5.11, 6.334, 11.869], [1.013, 4.718, 12.29], [0.295, 0.471, 7.806], [0.444, 2.451, 10.549], [10.304, 8.426, 5.862], [4.607, 7.864, 12.052], [1.853, 0.997, 5.767], [0.899, 9.474, 11.41], [7.818, 8.556, 12.739], [3.771, 1.576, 11.969], [7.637, 1.677, 12.286], [1.024, 1.86, 11.939], [9.912, 2.078, 5.88], [6.963, 6.157, 5.824], [6.591, 3.708, 10.814], [0.841, 4.609, 9.069], [3.625, 4.202, 5.925], [1.872, 6.428, 7.324], [1.555, 0.435, 11.417], [7.726, 8.485, 9.172], [3.835, 9.442, 10.091], [5.87, 4.543, 9.592], [9.32, 4.233, 13.514], [3.558, 1.579, 7.694], [3.666, 2.724, 5.236], [5.072, 2.352, 12.484], [5.125, 9.822, 9.199], [3.987, 0.009, 12.421], [4.324, 0.111, 5.62], [2.386, 6.914, 5.841], [5.187, 4.408, 6.292], [7.48, 7.823, 7.727], [8.073, 7.224, 11.858], [4.714, 9.126, 6.165], [2.556, 3.998, 7.148], [10.087, 9.5, 12.308], [9.913, 4.939, 12.199], [6.586, 2.916, 12.279], [2.467, 2.4, 12.592], [6.7, 4.818, 6.67], [1.29, 4.928, 7.56], [9.438, 6.491, 12.282], [8.775, 9.716, 9.034], [6.403, 5.747, 23.777], [1.153, 8.501, 22.016], [5.381, 5.005, 14.736], [1.145, 5.773, 21.825], [1.161, 9.931, 18.221], [1.3, 4.476, 18.05], [6.057, 6.77, 19.026], [4.657, 8.503, 22.004], [4.656, 0.528, 21.819], [6.404, 0.497, 23.772], [8.046, 6.418, 15.008], [2.901, 5.748, 23.771], [9.906, 9.621, 22.314], [8.152, 1.784, 23.409], [2.897, 4.52, 20.282], [8.152, 7.032, 23.406], [1.108, 0.801, 19.712], [2.742, 1.869, 19.807], [0.792, 7.454, 19.005], [4.653, 1.785, 23.403], [4.652, 3.251, 22.014], [4.357, 0.746, 19.593], [6.112, 1.752, 19.543], [9.903, 8.185, 23.841], [9.608, 3.112, 16.093], [8.095, 0.936, 19.726], [6.401, 8.188, 23.828], [4.646, 5.434, 19.67], [4.653, 7.038, 23.398], [9.166, 0.618, 15.063], [6.401, 2.938, 23.838], [8.044, 2.363, 18.179], [1.149, 3.248, 22.013], [9.9, 5.744, 23.777], [8.159, 8.498, 22.016], [9.933, 8.775, 18.372], [9.898, 4.367, 22.306], [9.9, 2.936, 23.834], [4.462, 4.291, 18.06], [8.397, 7.642, 19.082], [8.052, 5.72, 19.523], [2.9, 4.369, 22.306], [6.601, 9.818, 20.187], [2.906, 8.187, 23.828], [2.732, 8.569, 18.519], [9.906, 0.495, 23.785], [9.91, 3.354, 18.105], [6.24, 1.611, 16.247], [2.9, 2.937, 23.833], [2.906, 9.62, 22.302], [8.159, 0.522, 21.828], [4.654, 5.772, 21.821], [9.844, 9.947, 20.16], [1.151, 1.784, 23.405], [2.908, 0.496, 23.77], [1.049, 1.973, 17.406], [4.618, 9.481, 18.422], [6.489, 4.502, 20.115], [6.008, 2.871, 17.747], [6.403, 4.369, 22.308], [8.15, 3.244, 22.014], [1.15, 7.034, 23.405], [9.965, 2.0, 19.708], [9.915, 4.794, 20.057], [8.15, 5.772, 21.824], [1.343, 5.662, 19.694], [4.145, 1.834, 17.694], [2.807, 9.823, 20.212], [1.148, 0.526, 21.824], [2.651, 8.132, 16.612], [6.41, 9.62, 22.303], [6.528, 8.627, 18.574], [10.463, 1.674, 13.138], [0.518, 1.565, 15.283], [1.406, 10.324, 14.967], [1.581, 6.449, 14.506], [7.009, 10.074, 14.356], [1.678, 3.22, 15.157], [3.741, 4.324, 15.474], [6.799, 8.767, 16.547], [10.103, 8.401, 16.409], [6.872, 7.953, 14.644], [1.25, 8.342, 15.336], [8.599, 0.144, 13.126], [6.548, 4.276, 16.223], [6.744, 3.872, 13.619], [5.237, 6.95, 14.866], [2.13, 8.557, 11.983], [4.257, 5.331, 12.876], [3.197, 6.826, 19.353], [2.251, 4.782, 13.868], [8.674, 4.989, 17.786], [8.384, 4.47, 15.247], [8.203, 10.15, 18.122], [2.748, 3.254, 17.134], [7.527, 0.238, 16.184]]}, "structure_after_r2SCAN": {"cell_angstrom": [10.5, 10.5, 29.0], "elements": "O O Si O O O O Si O O O Si O O O Si O Si Si O O O O O O O Si O Si Si O O O Si O O Si O Si O Si O O O O Si O O Si O Si O O O O Si O O Si O O Si Si O O Si Si O Si Si O O O O Hf O O O O O O O O O Hf Hf O Hf Hf O O Hf O Hf O O O Hf O Hf Hf O O O O O O Hf Hf O O O Hf Hf O O Hf O Hf O O Hf O O O Hf O O O O Hf Hf O Hf O O O Hf O O O O Hf Hf O Zr O O O O O O O Zr Zr Zr O O O O O O Zr O Zr O Zr Zr", "tags": "100010011000011001001011001001101010111110011001111100111000010011110011221211122212221211122112112121212221221112121211222212211112221121112121111111111111111111111111", "positions_angstrom": [[6.417, 9.104, 9.828], [10.329, 9.98, 5.384], [3.38, 1.358, 6.087], [6.757, 5.049, 8.281], [0.592, 9.11, 9.901], [6.169, 8.656, 5.584], [4.841, 9.188, 7.766], [3.722, 9.196, 11.639], [6.725, 6.45, 12.181], [3.032, 5.545, 5.159], [8.821, 7.913, 5.46], [7.364, 7.682, 6.127], [7.902, 3.769, 6.312], [8.237, 7.341, 10.12], [3.605, 1.835, 10.39], [0.332, 0.782, 6.202], [10.494, 8.426, 7.492], [4.367, 2.037, 9.0], [10.331, 9.633, 8.582], [9.469, 2.91, 8.308], [9.333, 4.278, 10.778], [4.723, 3.605, 8.908], [5.107, 5.938, 10.178], [5.572, 0.93, 9.074], [10.488, 4.592, 6.604], [1.016, 7.548, 5.193], [10.234, 3.577, 9.62], [3.54, 8.05, 5.821], [9.413, 3.357, 6.748], [5.134, 6.433, 11.725], [1.072, 4.731, 12.067], [0.295, 0.471, 7.806], [0.592, 2.443, 10.367], [10.304, 8.426, 5.862], [4.741, 7.992, 11.994], [1.853, 0.997, 5.767], [0.965, 9.457, 11.433], [7.896, 8.64, 12.464], [3.844, 1.647, 11.978], [7.681, 1.796, 12.096], [1.093, 1.891, 11.794], [9.912, 2.078, 5.88], [6.963, 6.157, 5.824], [6.559, 3.835, 10.787], [0.796, 4.682, 9.061], [3.625, 4.202, 5.925], [1.872, 6.428, 7.324], [1.58, 0.427, 11.34], [7.738, 8.505, 9.141], [3.863, 9.533, 10.068], [5.832, 4.602, 9.555], [9.511, 4.4, 13.577], [3.558, 1.579, 7.694], [3.666, 2.724, 5.236], [5.124, 2.448, 12.498], [5.164, 9.854, 9.172], [4.049, 0.08, 12.427], [4.324, 0.111, 5.62], [2.386, 6.914, 5.841], [5.187, 4.408, 6.292], [7.48, 7.823, 7.727], [8.131, 7.226, 11.723], [4.714, 9.126, 6.165], [2.556, 3.998, 7.148], [10.311, 9.415, 12.531], [9.975, 4.953, 12.148], [6.633, 3.019, 12.221], [2.492, 2.417, 12.535], [6.7, 4.818, 6.67], [1.29, 4.928, 7.56], [9.492, 6.507, 12.139], [8.768, 9.753, 9.012], [6.33, 5.95, 23.345], [1.08, 8.704, 21.585], [5.396, 5.131, 14.55], [1.072, 5.976, 21.394], [1.078, 10.131, 17.762], [1.25, 4.682, 17.688], [6.008, 6.956, 18.559], [4.584, 8.706, 21.573], [4.583, 0.731, 21.388], [6.331, 0.7, 23.341], [7.937, 6.632, 14.71], [2.828, 5.951, 23.339], [9.833, 9.824, 21.882], [8.079, 1.987, 22.978], [2.822, 4.764, 19.869], [8.079, 7.236, 22.975], [1.077, 0.984, 19.271], [2.718, 2.067, 19.379], [0.72, 7.681, 18.549], [4.58, 1.989, 22.972], [4.579, 3.454, 21.583], [4.306, 0.884, 19.179], [6.036, 1.908, 19.223], [9.83, 8.389, 23.41], [9.413, 3.062, 15.925], [8.049, 1.176, 19.36], [6.328, 8.391, 23.397], [4.564, 5.693, 19.274], [4.58, 7.241, 22.967], [9.15, 0.646, 14.755], [6.328, 3.141, 23.406], [7.963, 2.858, 18.139], [1.076, 3.452, 21.582], [9.827, 5.947, 23.345], [8.086, 8.701, 21.585], [9.859, 8.992, 17.93], [9.825, 4.571, 21.875], [9.827, 3.139, 23.403], [4.363, 4.454, 17.751], [8.331, 7.838, 18.648], [7.998, 5.914, 19.056], [2.827, 4.572, 21.875], [6.511, 10.0, 19.769], [2.834, 8.39, 23.396], [2.641, 8.774, 17.99], [9.834, 0.698, 23.354], [9.93, 3.528, 17.842], [6.359, 1.969, 15.96], [2.828, 3.14, 23.402], [2.833, 9.823, 21.871], [8.086, 0.725, 21.397], [4.581, 5.976, 21.39], [9.782, 10.134, 19.726], [1.078, 1.987, 22.974], [2.835, 0.699, 23.339], [0.998, 2.144, 17.203], [4.546, 9.642, 17.979], [6.411, 4.722, 19.663], [5.961, 3.117, 17.524], [6.33, 4.572, 21.877], [8.077, 3.447, 21.582], [1.077, 7.238, 22.974], [9.938, 2.18, 19.407], [9.835, 5.001, 19.642], [8.078, 5.975, 21.393], [1.282, 5.914, 19.269], [4.155, 1.97, 17.314], [2.723, 10.004, 19.76], [1.076, 0.729, 21.393], [2.509, 8.36, 16.102], [6.337, 9.824, 21.872], [6.454, 8.82, 18.167], [10.429, 1.777, 12.893], [0.428, 1.762, 15.036], [1.417, 10.606, 14.732], [1.521, 6.599, 14.201], [6.932, 10.265, 13.946], [1.581, 3.425, 14.983], [3.747, 4.391, 15.204], [6.708, 8.995, 16.162], [10.006, 8.611, 15.96], [6.752, 8.119, 14.306], [1.092, 8.596, 14.81], [8.629, 0.203, 12.863], [6.524, 4.605, 16.119], [6.847, 4.001, 13.519], [5.17, 7.061, 14.655], [2.244, 8.589, 11.971], [4.262, 5.433, 12.679], [3.115, 7.034, 18.85], [2.241, 4.932, 13.686], [8.822, 5.288, 17.296], [8.41, 4.735, 15.226], [8.146, 10.446, 17.701], [2.725, 3.385, 16.881], [7.436, 0.439, 15.776]]}, "run_times": ["melt and quench of 2 cells with the learned potential PET-MAD, 64 runs (168 atoms): 2,068 to 5,684 s each on 4 vCPUs (AMD EPYC, Intel Xeon).", "r²SCAN relaxation, 127 runs (168 atoms): 86 to 1,013 s each on 16 vCPUs (AMD EPYC, Intel Xeon).", "HSE06 single point, 4 runs (168 atoms): 453 to 601 s each on 16 vCPUs (AMD EPYC)."]}